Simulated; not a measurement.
{"formula": "Zn3(BO3)2", "space_group": "P-1", "property": "band gap", "method": {"name": "HSE06, without phonons or spin–orbit coupling, but for the values that name the coupling", "program": "dft"}, "notes": ["Coordinates of k are in the reciprocal axes of the conventional cell."], "structure": {"cell": {"a": 6.292, "b": 8.234, "c": 10.016, "alpha": 90.16, "beta": 90.25, "gamma": 73.27}, "sites": [["Zn", "2i", 0.0151, 0.2885, 0.4186], ["Zn", "2i", 0.1083, 0.0665, 0.1566], ["Zn", "2i", 0.2227, 0.1054, 0.6767], ["Zn", "2i", 0.2498, 0.4006, 0.076], ["Zn", "2i", 0.4389, 0.7171, 0.1782], ["Zn", "2i", 0.4806, 0.7221, 0.6605], ["B", "2i", 0.1572, 0.577, 0.326], ["B", "2i", 0.1829, 0.5867, 0.8247], ["B", "2i", 0.3391, 0.9006, 0.9164], ["B", "2i", 0.3354, 0.9324, 0.4131], ["O", "2i", 0.0031, 0.3081, 0.1156], ["O", "2i", 0.0257, 0.7162, 0.3915], ["O", "2i", 0.1691, 0.0088, 0.8442], ["O", "2i", 0.1813, 0.0631, 0.3497], ["O", "2i", 0.2199, 0.5932, 0.1966], ["O", "2i", 0.2288, 0.4225, 0.3894], ["O", "2i", 0.2401, 0.6161, 0.6965], ["O", "2i", 0.3053, 0.4478, 0.8945], ["O", "2i", 0.3296, 0.9042, 0.0535], ["O", "2i", 0.3273, 0.9138, 0.5495], ["O", "2i", 0.4903, 0.2136, 0.1488], ["O", "2i", 0.498, 0.1787, 0.6597]], "relaxed_in": "r²SCAN", "starting_structure": "a calculated one from the Materials Project"}, "values": {"band_gap_eV": 4.85, "gap_type": "indirect", "valence_top_at": "zone-boundary point k = (0.5, 0, 0)", "conduction_bottom_at": "Γ", "least_direct_gap_eV": 4.95, "least_direct_gap_at": "Γ", "band_gap_with_spin_orbit_eV": 4.85}, "ground_state": {"method": "r²SCAN", "program": "dft", "energy_above_hull_meV_per_atom": 25, "band_gap_eV": 3.47, "magnetic_order": "none"}, "notes_on_the_results": {"notes": ["Spin–orbit coupling doesn't change the gap in r²SCAN on this structure, and so is taken not to change HSE06's."], "on_the_method": {"known_error": "In our tests on crystals other than halides to which it gave 4 to 6 eV, HSE06 missed 14 measured band gaps by 0.4 eV on average, nearly always too narrow, and 28 edges of absorption by as much, either way."}}, "run_times": {"this_property": ["HSE06 single point with band energies (44 atoms, 12 k-points, bands at 8 k-points): 44 s on 16 vCPUs (AMD EPYC).", "r²SCAN+SOC single point with band energies (44 atoms, 24 k-points, with a search for the band edges over many further k-points): 64 s on 16 vCPUs (AMD EPYC).", "Together these used 29 vCPU-minutes.", "Of these, the runs added for a study of the band edges with spin–orbit coupling (methods run: r²SCAN+SOC) used 17 vCPU-minutes.", "A calculation may also rest on runs that weren't added for it."]}}